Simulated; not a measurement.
{"material": "amorphous Zr₅₁La₂₆Ti₁₂Si₁₁ oxide", "nominal_atomic_percent": {"La": 9.06, "O": 65.16, "Si": 3.83, "Ti": 4.18, "Zr": 17.77}, "how_its_cells_were_made": "The learned potential PET-MAD-S 1.6 cooled 6 melts of about 101 atoms (starting temperature 3600 to 4300 K) at 79 to 96 K/ps, with its pressure corrected to DFT's, to 45% of their starting temperature, and then to 300 K in a few ps. VASP, in r²SCAN+rVV10 without spin, then relaxed each glass's atoms and volume at 0 K. Springs kept the hot anions from pairing. So fast a quench leaves more disorder than a real glass has, and the composition may really crystallise or unmix.", "cells": 6, "density": {"method": "The volume that VASP's r²SCAN+rVV10 gave after the learned potential's quench.", "known_error": "It was 4% from the measured density (root mean square) in 45 oxide glasses and dense films.", "g_per_cm3": 5.2}, "thermal_conductivity": {"method": "Calculated by the harmonic theory of Allen and Feldman, in r²SCAN+rVV10 without spin, by our plane-wave PAW DFT code. That relaxed each cell's atoms again at its volume, to 0.003 eV/Å, and found its force constants by perturbation theory, at 500 eV and Γ. They were interpolated to 4×4×4 wavevectors, with the long-ranged forces of the Born charges. A mode's diffusivity sums its couplings to the others by the heat flux, and we gave that sum's delta function a Gaussian's standard deviation of 1 to 1.1 meV, which is four spacings of the lower half of the modes. The modes have Bose–Einstein statistics, and the structure is frozen at every temperature. Anharmonicity, the long free paths of sound waves, any electrons' heat and a film's interfaces are left out.", "known_error": "It usually reads low, and it failed its check on films. For about 55 bulk oxide glasses at room temperature, it gave a median 0.8 of the measured value, and 0.65 to 1.1 for eight in ten. About a quarter of those were measured as diffusivities, which we multiplied by our own heat capacities. For 19 oxide and nitride films the median was 0.8 too, but that range was 0.5 to 1.6, and it predicted the changes between one laboratory's films no better than assuming none. In–Zn and In–Ga–Zn oxides read 0.45 to 0.75, and no oxide of Hf or Zr could be checked. Other temperatures are nearly unchecked, and the cold values can be much lower still, as Si₃N₄'s was at 100 K.", "numerical_tests": "In tests on three to fourteen oxide cells each, other k-points, a higher cutoff or HSE06 moved the value at 300 K by under 2%. Twice the atoms moved Al₂O₃'s by 2%, and SiO₂'s by −1 ± 8%. VASP's force constants, with our own sum, agreed within 3% in two cells.", "cautions": ["Some of these results are doubtful; see the notes after them."], "at_300_k_w_per_m_k": 0.829, "its_standard_error_over_the_cells": 0.02, "by_cell_at_300_k_w_per_m_k": {"1": 0.81, "2": 0.784, "3": 0.862, "4": 0.908, "5": 0.806, "6": 0.807}, "thermal_diffusivity_at_300_k_mm2_per_s": 0.359, "by_temperature_w_per_m_k": {"100 K": 0.415, "150 K": 0.577, "200 K": 0.692, "250 K": 0.773, "300 K": 0.829, "400 K": 0.899, "500 K": 0.938, "600 K": 0.961}, "notes_on_the_results": {"cautions": ["In cells 2 and 6, some interpolated modes away from Γ are imaginary, and are left out."]}}, "minimum_thermal_conductivity": {"method": "Cahill and Pohl's formula, for comparison, with the speeds of sound from Voigt's averages of VASP's r²SCAN+rVV10 elastic constants. For those a learned potential proposed how the ions follow a strain.", "known_error": "For about 75 oxides and nitrides, the value at 300 K was a median 1.0 times the measured one, and 0.7 to 1.6 for eight in ten. Such cells' Young's moduli average about a fifth under the measured ones, so the speeds are probably a tenth low.", "longitudinal_and_transverse_speeds_km_per_s": [5.32, 2.71], "at_300_k_w_per_m_k": 0.93, "at_high_temperature_w_per_m_k": 1.1}, "thermodynamics": {"method": "Our harmonic sums over the same r²SCAN+rVV10 modes of our DFT code, at constant volume.", "known_error": "They weren't checked against measurements. They leave out anharmonicity, expansion, the glass transition and the configurational entropy.", "heat_capacity_j_per_g_k": {"100 K": 0.184, "150 K": 0.279, "200 K": 0.351, "250 K": 0.405, "300 K": 0.444, "400 K": 0.494, "500 K": 0.523, "600 K": 0.541}, "vibrational_entropy_at_300_k_j_per_k_and_mole_of_atoms": 19.9, "zero_point_energy_mev_per_atom": 68.7}, "vibrations": {"method": "Our sums over the same harmonic r²SCAN+rVV10 modes and Allen–Feldman diffusivities of our DFT code, with the cells pooled. A participation ratio is 1 where all atoms share a mode's energy equally.", "known_error": "They weren't checked against measurements. In four cells of various glasses, VASP's wavenumbers agreed within about 5 cm⁻¹ (root mean square). So small a cell describes the lowest band poorly, and overstates a localised mode's participation ratio.", "columns": ["per cent of the modes", "their mean diffusivity in mm²/s", "per cent of the conductivity at 300 K", "their mean participation ratio at Γ", "per cent of the infrared intensity at Γ, by the Born charges of every cell"], "by_wavenumber_per_cm": {"0 to 100": [8.7, 0.614, 19.5, 0.2, 1.2], "100 to 200": [18.3, 0.41, 26.5, 0.35, 6.9], "200 to 300": [17.9, 0.329, 19.3, 0.43, 15.6], "300 to 400": [15.2, 0.299, 13.4, 0.39, 22.3], "400 to 500": [13.4, 0.29, 9.8, 0.34, 20.4], "500 to 600": [11.1, 0.286, 6.8, 0.31, 15.5], "600 to 700": [5.8, 0.305, 3.1, 0.26, 5.3], "700 to 800": [4.2, 0.185, 1.1, 0.14, 4.1], "800 to 900": [2.8, 0.086, 0.3, 0.06, 3.5], "900 to 1000": [2.1, 0.098, 0.2, 0.06, 4.3], "1000 to 1100": [0.5, 0.115, 0.0, 0.04, 0.9]}}, "dielectric_response": {"method": "Perturbation theory in r²SCAN+rVV10 by our DFT code, on a shifted 2×2×2 mesh, with the ions' part from the harmonic modes at Γ. One soft mode can dominate that part in a cell, so these are medians over every cell.", "known_error": "These weren't themselves checked against measurements. In 356 oxide cells both constants were a median 2% above those of a method in VASP, whose static constant erred by about 25% against measured oxides. That one was 1.6 to 1.8 times too high for five of nine films with much La or Zr, and only 0.4 to 0.6 of the four highest measured constants, those of Nb₂O₅, SrTa₂O₆, LaLuO₃ and a bismuth borate.", "electronic_dielectric_constant": 4.26, "static_dielectric_constant": 20.7, "mean_born_charges_e": {"La": 4.26, "O": -2.46, "Si": 3.47, "Ti": 4.39, "Zr": 4.99}}, "run_times": ["r²SCAN+rVV10 relaxation, perturbation theory with a field and Allen–Feldman sums in our DFT code, 6 runs (98 to 103 atoms): 412 to 783 s each on 16 vCPUs (AMD EPYC)."]}